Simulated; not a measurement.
{"formula": "ZnPt(CN)4", "space_group": "P4_2/mcm", "property": "surface energy and band edges", "of": {"face": "(1 1 1)", "termination": "half a plane of Pt, with ZnCN at 0.93 Å beneath it as cut"}, "method": {"name": "r²SCAN on a slab, with HSE06 for the band edges that are marked so", "program": "dft", "known_error": "In our tests on ten faces, ionisation energies were on average 0.4 eV off in HSE06 and 0.8 in r²SCAN, and up to 1.1 and 1.7 too low (MgO), and seven faces' affinities 0.3 and 0.4 eV off on average, and up to 0.9 and 1.2; the surface energy is untested."}, "notes": ["The band edges are the crystal's own, and leave out the face's states in the gap.", "The cut leaves half of one plane on each side, and a face that ends in a whole plane can have very different values.", "The cut breaks 1.9 Pt–C (1.97 Å) and 1.9 Zn–N (1.95 Å) bonds per nm², for the two new faces together.", "The slab is bare and stoichiometric. A learned potential (PET-OMat) chose its cut and starting positions, from which r²SCAN relaxed it, with its middle held. A reconstruction may have been missed.", "The remaining notes are on the crystal's structure and ground state.", "The gap in r²SCAN is typically 20 to 30% too narrow, by our tests.", "With spin–orbit coupling a gap in r²SCAN is usually too narrow, so it needn't be nearer the real one than the gap without."], "caution": "Some of these results are doubtful; see the notes after them.", "structure": {"cell": {"a": 5.357, "c": 13.429}, "sites": [["Zn", "2b", 0, 0, 0.25], ["Pt", "2c", 0.5, 0.5, 0], ["C", "8o", 0.3154, 0.3154, 0.1033], ["N", "8o", 0.2055, 0.2055, 0.1631]], "relaxed_in": "r²SCAN", "starting_structure": "a measured one from the Crystallography Open Database", "slab": {"atoms": 200, "thickness_A": 18.2, "surface_cell": {"a": 14.46, "b": 15.15, "gamma": 105.2}}}, "values": {"surface_energy_J_per_m2": 0.66, "ionisation_energy_eV": 7.91, "electron_affinity_eV": 3.45, "ionisation_energy_hse06_eV": 8.57, "electron_affinity_hse06_eV": 3.05, "gap_at_face_eV": 0.15, "filled_surface_states_above_valence_top_eV": 2.53, "empty_surface_states_below_conduction_bottom_eV": 1.78, "tensile_surface_stress_averaged_over_directions_N_per_m": -0.4, "outer_atoms_move_out_from_slab_middle_A": {"Pt": -1.77}}, "ground_state": {"method": "r²SCAN", "program": "dft", "energy_above_hull_meV_per_atom": 225, "magnetic_order": "none"}, "notes_on_the_results": {"notes": ["Relaxing moves Pt atoms by up to 2.4 Å, so the values are of a face that has rearranged, and may no longer end as it was cut.", "The values leave out spin–orbit coupling, which takes the crystal's gap from 4.46 to 4.14 eV, and can move both band edges.", "Another cut of this face, which the learned potential puts about as low or lower, wasn't calculated to the end or failed a check."]}, "run_times": {"this_property": ["The learned potential PET-OMat, first guess at the structure, which DFT may not use (20 atoms): 16 s on 4 vCPUs (Intel Xeon).", "The learned potential PET-OMat, screening and relaxations of candidate slabs, 4 runs: from 3.2 min (at most 128 atoms, 1 face) to 15 min (at most 128 atoms, 12 faces) on 16 vCPUs (AMD EPYC), summing to 29 min.", "r²SCAN relaxation in a fixed cell, 8 runs (cell with vacuum): from 19 s (60 atoms, 3 k-points, 5 steps) to 8.0 min (200 atoms, 4 k-points, 11 steps) on 16 vCPUs (Intel Xeon), summing to 19 min.", "r²SCAN single point, 18 runs: from 10 s (60 atoms, 3 k-points, cell with vacuum) to 6.8 min (100 atoms, 32 k-points, cell with vacuum) on 16 vCPUs, summing to 28 min.", "r²SCAN single point, 3 runs: from 19 s (20 atoms, 48 k-points) to 28 s (40 atoms, 20 k-points) on 4 vCPUs (Intel Xeon), summing to 70 s.", "r²SCAN single point with band energies, 4 runs (cell with vacuum): from 2.0 min (100 atoms, 8 k-points, bands at 18 k-points) to 6.3 min (200 atoms, 4 k-points, bands at 14 k-points) on 16 vCPUs (Intel Xeon), summing to 13 min.", "r²SCAN single point with band energies (20 atoms, 16 k-points, bands at 1 k-point): 7 s on 4 vCPUs (Intel Xeon).", "HSE06 single point with band energies (20 atoms, 16 k-points, bands at 2 k-points): 12 s on 16 vCPUs (AMD EPYC).", "HSE06 single point, 4 runs (cell with vacuum): from 98 s (60 atoms, 3 k-points) to 18 min (120 atoms, 4 k-points) on 16 vCPUs (Intel Xeon), summing to 25 min.", "Together these used 30 vCPU-hours.", "These runs were for 6 cuts of its faces together."]}}